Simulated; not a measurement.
{"formula": "RbTi2(PO4)3", "space_group": "R-3c", "property": "the thermal expansion, the Grüneisen parameter, and the volume and bulk modulus when warm", "method": {"name": "quasi-harmonic phonons, starting from the crystal as relaxed in r²SCAN", "program": "The DFT code; the learned potential PET-OMAD; the learned potential PET-MAD; the learned potential PET-OMat", "settings": {"functional": "PBEsol", "axes": false}, "run_in": "PBEsol", "by_quantity": ["bulk modulus: PBEsol, Reuss's bound at 300 K, on the crystal relaxed again in that", "Grüneisen parameter: PBEsol, quasi-harmonic to first order, at 300 K, on the crystal relaxed again in that", "heat capacity: PBEsol, quasi-harmonic to first order, at constant pressure, with the electrons' part, if any, at 300 K, on the crystal relaxed again in that", "linear thermal expansion: PBEsol, quasi-harmonic to first order, at 300 K, on the crystal relaxed again in that; a mean over directions", "mean linear thermal expansion: PBEsol, quasi-harmonic to first order, on the crystal relaxed again in that; a mean over directions"], "in_general": "Phonons at a few wavevectors are calculated with the crystal pulled and pushed, after relaxing it in the chosen functional. Grüneisen's relation gives the expansion, at the volume of 0 K. Further anharmonicity and magnetic disorder are left out. For 50 simple crystals at 300 K, PBEsol and r²SCAN were typically 5–10% off measurement, and one time in ten a quarter off (Adachi, 2009; Corruccini and Gniewek, 1961; others). The DFT code gives the forces and stresses. Our own scripts take the compliance and the phonons by finite differences, and sum over the modes. Learned potentials, on structures that they relaxed, usually guide the choice of wavevectors and swelling.", "caveats": ["Learned potentials only chose its wavevectors and screened its stability.", "This first-order formula was chosen here over the full quasi-harmonic one because it matched measured expansions better, and this crystal may have been among those compared."]}, "caution": "Some of these results are doubtful; see the notes after them.", "structure": {"cell": {"a": 8.335, "c": 23.659}, "sites": [["Rb", "6b", 0, 0, 0], ["Ti", "12c", 0, 0, 0.1511], ["P", "18e", 0.2794, 0, 0.25], ["O", "36f", 0.0314, 0.2011, 0.898], ["O", "36f", 0.0657, 0.2121, 0.1995]], "relaxed_in": "r²SCAN", "starting_structure": "a measured one from the Crystallography Open Database"}, "values": {"mean_linear_thermal_expansion_at_300_K_by_PBEsol_in_10⁻⁶/K": -0.7, "mean_linear_thermal_expansion_from_300_to_1000_K_by_PBEsol_in_10⁻⁶/K": 0.6, "mean_Grüneisen_parameter_at_300_K_by_PBEsol": -0.12, "thermal_pressure_coefficient_at_300_K_by_PBEsol_in_MPa/K": -0.26, "Reuss_bulk_modulus_at_300_K_by_PBEsol_in_GPa": "117.0 (and 118.2 at 0 K without vibrations)", "heat_capacity_at_constant_pressure_at_300_K_by_PBEsol_in_J/(K·mol_of_atoms)": 16.8, "volume_at_300_K_with_vibrations_by_PBEsol_in_Å³_per_atom": "13.29 (and 13.23 without them)", "mean_linear_thermal_expansion_at_300_K_in_the_full_quasi-harmonic_approximation_by_PBEsol_in_10⁻⁶/K": -0.8, "share_of_the_positive_part_of_the_expansion_at_300_K_that_modes_with_a_negative_Grüneisen_parameter_cancel_by_PBEsol_in_%": 125}, "notes_on_the_results": {"notes": ["Thermal expansion, quasi-harmonic to first order, in the DFT code with PBEsol, after relaxing the crystal again in that method, to 13.23 Å³ per atom. The phonons are frozen waves at 2 special wavevectors, in supercells of up to 72 atoms, with the crystal pulled and pushed by up to 0.8%. The wavevectors were chosen by the learned potentials PET-OMAD and PET-MAD, which give −0.5 and −0.3 × 10⁻⁶/K for the mean coefficient, on structures that the potentials relaxed and DFT didn't. In our tests on smaller cells such a set typically missed a denser one's mean coefficient by 1%, and one time in ten by 4%.", "At 300 K the mean linear coefficient is −0.7 × 10⁻⁶/K. The mean coefficient is −2.5 at 100 K, −1.6 at 200 K, −0.1 at 400 K, 0.3 at 500 K, 0.9 at 700 K, 1.2 at 1000 K and 1.3 at 1300 K, and averages 0.6 from 300 to 1000 K. The modes and the stiffness are kept as at 0 K, so a real crystal's coefficient usually rises further when hot.", "At 300 K the coefficient is the mean Grüneisen parameter, −0.12, times the heat capacity, 2.10 J/(K cm³), over three times the bulk modulus, 116.7 GPa by Reuss's bound, all at the volume that zero-point motion gives at 0 K. The first two multiply to the thermal pressure coefficient, by which the pressure rises at fixed volume: −0.26 MPa/K. The full quasi-harmonic approximation, which lets the crystal soften as it swells and here, as a simplification, takes each frequency as a straight line in the strain, gives −0.8 × 10⁻⁶/K, and in insulators tends to overshoot.", "The lowest third of the modes, at 150 cm⁻¹ on average and with 60% of their kinetic energy on O, have a Grüneisen parameter of −1.17, and add −3.3 × 10⁻⁶/K to the mean coefficient. For the middle third (377 cm⁻¹, 73% on O) those are 0.79 and 1.8, and for the highest (868 cm⁻¹, 67% on O) 0.85 and 0.8. In our test, a finer set of wavevectors typically moved such a parameter by under 0.1, but by up to 0.4, and a frequency by up to 6%.", "Modes with a negative Grüneisen parameter, which stiffen as the crystal swells, take 3.7 × 10⁻⁶/K from the mean coefficient, which is more than the rest adds. They lie at 102 cm⁻¹ on average, with 60% of their kinetic energy on O.", "Zero-point motion changes the static crystal's volume by +0.62%, and warming to 300 K by a further −0.14%, which makes 13.29 Å³ per atom. That takes the bulk modulus from the static crystal's 118.2 GPa to 117.0. The heat capacity at 300 K is 16.8 J/(K·mol of atoms) at constant volume, and 16.8 at constant pressure.", "The calculated modes' frequencies follow, in cm⁻¹ at the volume of 0 K, with each one's Grüneisen parameter under an even pressure in brackets. At q = (1/2, 0, 1/2), which stands for 50.0% of the zone: 2 × 39 (−4.90), 2 × 50 (0.93), 2 × 77 (−7.55), 2 × 97 (−2.68), 2 × 100 (−2.09), 2 × 111 (−0.08), 2 × 119 (−1.74), 2 × 140 (−1.48), 2 × 149 (−0.24), 2 × 155 (−1.62), 2 × 165 (−0.25), 2 × 181 (−0.53), 2 × 194 (−0.17), 2 × 205 (0.90), 2 × 221 (0.35), 2 × 225 (0.34), 2 × 238 (0.41), 2 × 247 (−0.09), 2 × 265 (0.03), 2 × 268 (0.71), 2 × 290 (1.35), 2 × 293 (0.96), 2 × 299 (1.32), 2 × 320 (1.44), 2 × 325 (1.51), 2 × 331 (1.07), 2 × 344 (0.16), 2 × 371 (0.01), 2 × 396 (−0.20), 2 × 418 (0.50), 2 × 422 (0.89), 2 × 431 (0.96), 2 × 440 (0.94), 2 × 525 (0.40), 2 × 530 (0.54), 2 × 535 (0.55), 2 × 541 (0.50), 2 × 551 (0.53), 2 × 561 (0.49), 2 × 611 (0.90), 2 × 612 (1.03), 2 × 624 (0.99), 2 × 943 (0.98), 4 × 948 (0.99), 2 × 950 (0.91), 2 × 970 (1.04), 2 × 981 (1.23), 2 × 984 (1.19), 2 × 1019 (0.90), 2 × 1021 (0.91), 2 × 1032 (0.95), 2 × 1155 (0.81), 2 × 1176 (0.81). At q = (0, 1/2, 1), which stands for 50.0% of the zone: 42 (−0.82), 43 (−1.60), 44 (−0.66), 48 (−1.62), 81 (−4.91), 83 (−1.61), 90 (−3.75), 100 (−5.55), 105 (−2.15), 107 (−0.30), 108 (−5.33), 111 (0.25), 113 (−1.89), 115 (−3.26), 125 (−0.14), 131 (−1.32), 135 (−2.01), 141 (−0.88), 141 (−0.81), 155 (−0.67), 161 (−1.21), 165 (0.08), 174 (−0.21), 177 (−0.38), 182 (−0.17), 188 (−0.60), 190 (−0.31), 195 (−1.26), 217 (0.03), 223 (−0.09), 227 (−0.18), 236 (1.54), 240 (0.45), 256 (1.70), 258 (−0.69), 266 (−0.15), 267 (−0.14), 274 (0.61), 282 (1.90), 285 (1.08), 287 (1.16), 287 (1.95), 290 (1.90), 300 (1.70), 300 (1.49), 304 (1.36), 305 (2.04), 308 (1.42), 311 (0.59), 335 (0.24), 336 (1.47), 337 (0.78), 338 (0.13), 348 (1.45), 366 (−0.08), 366 (0.22), 383 (0.02), 384 (−0.15), 406 (−0.12), 408 (0.36), 424 (0.85), 425 (0.72), 430 (1.06), 442 (1.14), 450 (0.83), 452 (0.95), 512 (0.27), 519 (0.20), 524 (0.36), 525 (0.39), 530 (0.29), 534 (0.19), 544 (0.66), 545 (0.74), 546 (0.56), 554 (0.66), 560 (0.60), 561 (0.60), 599 (0.76), 608 (0.76), 617 (1.01), 624 (0.88), 625 (1.06), 627 (1.17), 944 (0.92), 945 (1.02), 946 (0.99), 946 (1.07), 947 (0.98), 951 (0.98), 953 (0.90), 954 (0.86), 965 (1.14), 966 (0.98), 980 (1.21), 983 (1.20), 984 (1.21), 984 (1.18), 1014 (0.87), 1018 (0.89), 1023 (0.89), 2 × 1029 (0.96), 1031 (0.93), 1144 (0.89), 1166 (0.81), 1173 (0.76), 1178 (0.81). Here q is in the reciprocal axes of the conventional cell.", "In DFT the crystal is stable at the wavevectors that were calculated, near the volume that zero-point motion gives it, and hasn't been tested elsewhere. It is stable throughout the zone in the learned potentials PET-OMAD, PET-MAD and PET-OMat, on structures that the potentials relaxed and DFT didn't. Left out are defects, melting and other changes of phase, and any anharmonicity beyond the modes' shift with strain."], "on_the_method": {"caveats": ["The wavevectors were chosen by the learned potentials PET-OMAD and PET-MAD, which give −0.5 and −0.3 × 10⁻⁶/K for the mean coefficient, on structures that the potentials relaxed and DFT didn't. In our tests on smaller cells such a set typically missed a denser one's mean coefficient by 1%, and one time in ten by 4%.", "For the middle third (377 cm⁻¹, 73% on O) those are 0.79 and 1.8, and for the highest (868 cm⁻¹, 67% on O) 0.85 and 0.8. In our test, a finer set of wavevectors typically moved such a parameter by under 0.1, but by up to 0.4, and a frequency by up to 6%."]}}, "run_times": {"this_calculation": ["PBEsol single point, 26 runs (36 atoms): from 14 s (25 k-points) to 30 s (4×4×4 k-mesh) on 4 vCPUs (AMD EPYC), summing to 9.2 min.", "PBEsol single point, 112 runs (72 atoms, 18 k-points): 16 to 50 s each on 16 vCPUs, summing to 42 min.", "PBEsol relaxation (36 atoms, 25 k-points, 5 steps): 5 s on 16 vCPUs (Intel Xeon).", "The learned potential PET-OMAD, relaxation, and quasi-harmonic phonons in supercells (36-atom unit cell): 89 s on 16 vCPUs (Intel Xeon).", "The learned potential PET-MAD, relaxation, and quasi-harmonic phonons in supercells (36-atom unit cell): 2.5 min on 16 vCPUs (AMD EPYC).", "The learned potential PET-OMat, relaxation, and quasi-harmonic phonons in supercells (36-atom unit cell): 97 s on 16 vCPUs (Intel Xeon).", "Together these used 13 vCPU-hours."]}}